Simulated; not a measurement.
{"formula": "La2Ir3CuGa4", "space_group": "P-4m2", "property": "plasma frequency and Fermi velocity", "method": {"name": "r²SCAN", "program": "The DFT code and BoltzTraP2 26.3.1", "known_error": "In our tests on 28 metals, its plasma frequencies missed the measured ones by 13% in the median and were mostly too high, most of all in the magnets Fe and FeSn, at 1.7 and 2.6 times the measured."}, "notes": ["BoltzTraP2 interpolated the bands from 126 irreducible k-points. The sums over the Fermi surface are at 300 K, without spin–orbit coupling. The plasma frequency is Drude's, unscreened. All electrons are taken to have one mean free path λ, which isn't calculated. Correlations that make electrons heavier are left out."], "values": {"plasma_frequency_eV": 4.02, "rms_fermi_velocity_1e5_m_per_s": 4.21, "resistivity_times_mean_free_path_1e-16_ohm_m2": 13.4, "lowest_plasma_frequency_eV": 2.58, "highest_plasma_frequency_eV": 4.57, "resistivity_times_mean_free_path_along_best_axis_1e-16_ohm_m2": 10.4, "resistivity_times_mean_free_path_along_worst_axis_1e-16_ohm_m2": 33.1}, "structure": {"cell": {"a": 4.272, "c": 10.334}, "sites": [["La", "2g", 0, 0.5, 0.2491], ["Ir", "1a", 0, 0, 0], ["Ir", "2g", 0, 0.5, 0.6331], ["Cu", "1b", 0.5, 0.5, 0], ["Ga", "1c", 0.5, 0.5, 0.5], ["Ga", "1d", 0, 0, 0.5], ["Ga", "2g", 0, 0.5, 0.8769]], "relaxed_in": "r²SCAN", "starting_structure": "a calculated one from the Alexandria database"}, "ground_state": {"method": "r²SCAN", "program": "dft", "energy_above_hull_meV_per_atom": 46, "magnetic_order": "none"}, "notes_on_the_results": {"notes": ["The plasma frequency is 4.57 eV in the ab plane and 2.58 along c, with a root mean square of 4.02. On their own k-mesh, these sums have 0.66 states per eV and atom at the Fermi level.", "The resistivity times λ is 10.4 × 10⁻¹⁶ Ω m² in the ab plane and 33.1 along c, with a harmonic mean of 13.4."]}, "run_times": {"this_property": ["r²SCAN single point with band energies (10 atoms, 256 k-points, bands at 50 k-points): 57 s on 4 vCPUs (Intel Xeon).", "r²SCAN single point with band energies, 2 runs (10 atoms, 256 k-points): 10 s (bands at 126 k-points) and 41 s (bands at 320 k-points) on 16 vCPUs.", "BoltzTraP2, band interpolation and Boltzmann transport, 2 runs (10 atoms, 9 bands): 3 s (50 irreducible k-points) and 4 s (126 irreducible k-points) on 4 vCPUs (AMD EPYC).", "Together these used 18 vCPU-minutes."]}}